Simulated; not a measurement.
{"formula": "La4Ni3Si", "space_group": "Pmm2", "property": "relaxed structure and formation energy", "method": {"name": "r²SCAN", "program": "dft", "known_error": "On alloys and other crystals with few anions or none in our tests, it missed measured formation enthalpies by 0.05 eV per atom and volumes by 1.5% on average. Its competing phases and elements may have used any of our builds. Put on one zero, their energies agreed within 0.13 meV per atom in nine of ten, but about one magnetic run in fifty ended in another state."}, "notes": ["A learned potential took the relaxation's first steps, and DFT finished it. No distortion of lower symmetry was looked for, except any that an order of spins or orbitals brings, so the crystal may be unstable against one.", "The hull is built from a list of measured and predicted phases of these elements, in the same method. Most of those were relaxed by a learned potential and then loosely by DFT, which in a few left the potential's cell as it was.", "In our tests the cohesive energies of 22 transition metals missed by 0.4 eV per atom on average, and a compound carries its elements' errors in proportion.", "The states at the Fermi level are averaged over about 0.1 eV.", "A label such as La1 counts that element's sites, in the structure's order.", "The formation energy is relative to double hcp La, ferromagnetic fcc Ni and diamond Si.", "Our list of phases has no other structure of this formula, so none was compared."], "structure": {"cell": {"a": 4.443, "b": 4.346, "c": 9.65}, "sites": [["La", "1a", 0, 0, 0], ["La", "1b", 0, 0.5, 0.3129], ["La", "1c", 0.5, 0, 0.4855], ["La", "1d", 0.5, 0.5, 0.7787], ["Ni", "1a", 0, 0, 0.691], ["Ni", "1b", 0, 0.5, 0.591], ["Ni", "1c", 0.5, 0, 0.2007], ["Si", "1d", 0.5, 0.5, 0.0992]], "relaxed_in": "r²SCAN", "before_relaxation": {"source": "a calculated one from the Alexandria database", "space_group": "Pmm2", "cell": {"a": 4.305, "b": 4.335, "c": 10.075}, "sites": [["La", "1a", 0, 0, 0], ["La", "1b", 0, 0.5, 0.3042], ["La", "1c", 0.5, 0, 0.492], ["La", "1d", 0.5, 0.5, 0.7803], ["Ni", "1a", 0, 0, 0.6957], ["Ni", "1b", 0, 0.5, 0.584], ["Ni", "1c", 0.5, 0, 0.2015], ["Si", "1d", 0.5, 0.5, 0.0925]]}}, "values": {"formation_energy_eV_per_atom": -0.409, "energy_above_hull_meV_per_atom": 34, "cohesive_energy_eV_per_atom": 4.7, "band_gap_eV": 0.0, "states_at_fermi_level_per_eV_per_atom": 0.82, "unenhanced_sommerfeld_coefficient_mJ_per_K2_per_mol_of_atoms": 1.93, "density_g_per_cm3": 6.77, "volume_Å3_per_atom": 23.29, "magnetic_order": "none", "dimensions_of_bonding": 3, "is_polar": true, "nearest_neighbours_Å": {"Ni–Ni": 2.38, "Ni–Si": 2.38, "La–Ni": 2.68}, "neighbours": {"La1": "3 Ni (2 at 2.95 and 1 at 2.98 Å), 4 Si at 3.25 Å and 6 La (2 at 3.72 and 4 at 3.77 Å)", "La2": "5 Ni (1 at 2.68 and 4 at 3.29 Å), 2 Si at 3.03 Å and 6 La (4 at 3.53 and 2 at 3.72 Å)", "La3": "7 Ni (1 at 2.75, 2 at 2.98 and 4 at 3.27 Å) and 6 La (4 at 3.53 and 2 at 3.57 Å)", "La4": "6 Ni (2 at 2.87 and 4 at 3.22 Å), 1 Si at 3.09 Å and 6 La (2 at 3.57 and 4 at 3.77 Å)", "Ni1": "2 Ni at 2.38 Å (132° apart) and 7 La (3 at 2.98 and 4 at 3.22 Å)", "Ni2": "2 Ni at 2.38 Å (132° apart) and 7 La (1 at 2.68, 2 at 2.87 and 4 at 3.27 Å)", "Ni3": "2 Si at 2.38 Å (131° apart) and 7 La (1 at 2.75, 2 at 2.95 and 4 at 3.29 Å)", "Si": "2 Ni at 2.38 Å (131° apart) and 7 La (2 at 3.03, 1 at 3.09 and 4 at 3.25 Å)"}, "lowest_mixture_of_other_formulas": [{"formula": "La3Ni3Si2", "space_group": "Pnma", "share_of_atoms": 0.5, "formation_energy_eV_per_atom": -0.661, "structure_is_from": "Alexandria"}, {"formula": "La7Ni3", "space_group": "P6_3mc", "share_of_atoms": 0.312, "formation_energy_eV_per_atom": -0.2, "structure_is_from": "the Materials Project"}, {"formula": "LaNi", "space_group": "Cmcm", "share_of_atoms": 0.188, "formation_energy_eV_per_atom": -0.264, "structure_is_from": "the Materials Project"}], "energy_above_that_mixture_meV_per_atom": 34}, "notes_on_the_results": {"notes": ["No lower state came from starting with parallel or opposed spins. The first, coarse run had moments, which died in the relaxation."]}, "run_times": {"relaxation_and_ground_state": ["The learned potential PET-OMat, first guess at the structure, which DFT may not use (8 atoms): 9 s on 4 vCPUs (AMD EPYC).", "r²SCAN single point, 10 runs (8 atoms): from 17 s (160 k-points, light settings) to 66 s (180 k-points, spin-polarised, light settings) on 4 vCPUs (AMD EPYC), summing to 5.8 min.", "r²SCAN single point, 4 runs (16 atoms, spin-polarised, light settings): from 25 s (90 k-points) to 76 s (108 k-points) on 16 vCPUs (AMD EPYC), summing to 2.6 min.", "r²SCAN relaxation, 2 runs (8 atoms, 196 k-points, spin-polarised, 7 steps): 39 to 41 s each on 16 vCPUs (AMD EPYC).", "r²SCAN single point with band energies (8 atoms, 252 k-points, bands at 228 k-points): 17 s on 16 vCPUs (AMD EPYC).", "Together these used 92 vCPU-minutes."]}}